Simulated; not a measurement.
{"formula": "Zr3Ti2Co3", "space_group": "Cmcm", "property": "magnetic ordering temperature, exchange couplings and magnons", "method": {"name": "r²SCAN linear response, with a classical Monte Carlo", "program": "The DFT code and UppASD 6.0.2"}, "notes": ["The spins are turned slightly, with all the electrons free to relax, and the energy is mapped on E = −Σ J e·e over pairs of unit vectors, so a positive J favours parallel spins.", "The Curie–Weiss temperature is much rougher than an ordering temperature, and can have the wrong sign where couplings compete.", "A coupling's neighbours are the number of such pairs that an atom of its first site has, on average.", "An element's sites are numbered as they come in the structure.", "The remaining notes are on the crystal's structure and ground state.", "r²SCAN puts the magnetic metals Cr, Fe and Co too low in energy beside many of their compounds, so one that has been made can seem unstable, most of all where that element is among its competing phases.", "r²SCAN can give a metal moments that are too large, or that the real one lacks, and can choose the wrong order."], "caution": "Some of these results are doubtful; see the notes after them.", "structure": {"cell": {"a": 3.338, "b": 11.138, "c": 14.259}, "sites": [["Zr", "4c", 0, 0.157, 0.25], ["Zr", "8f", 0, 0.4539, 0.1284], ["Ti", "8f", 0, 0.2717, 0.5816], ["Co", "4c", 0, 0.8485, 0.25], ["Co", "8f", 0, 0.0985, 0.0342]], "relaxed_in": "r²SCAN", "starting_structure": "a calculated one from the Alexandria database"}, "values": {"neel_temperature_K": 88, "mean_field_temperature_K": 243, "curie_weiss_temperature_K": 224, "model_keeps_the_order": true, "magnon_bandwidth_meV": 220, "fastest_magnon_speed_km_per_s": null, "mean_spins_with_what_they_induce_μB": {"Co1": 0.97}, "chief_couplings": [{"pair": "Co1–Co1", "distance_Å": 3.34, "neighbours": 2, "spins": "parallel", "J_meV": 26.2}, {"pair": "Co1–Co1", "distance_Å": 5.81, "neighbours": 4, "spins": "parallel", "J_meV": 1.0}, {"pair": "Co1–Co1", "distance_Å": 6.68, "neighbours": 2, "spins": "parallel", "J_meV": 3.5}, {"pair": "Co1–Co1", "distance_Å": 12.48, "neighbours": 8, "spins": "opposed", "J_meV": -0.12}]}, "ground_state": {"method": "r²SCAN", "program": "dft", "energy_above_hull_meV_per_atom": 97, "magnetic_order": "antiferromagnetic"}, "notes_on_the_results": {"notes": ["In this calculation it is a metal.", "All of one atom's couplings add up to: Co1 +62.7 meV. In such a sum each counts as positive where it favours this order. The model fades them out between 12 and 24 Å, and each sum is of the faded ones, though the chief couplings are given whole. In the model, parallel spins lie 2.4 meV per spin above this order, with the structure held.", "In the model this order is stable against every small turn, so no spiral, canting or other order lies lower.", "In one direction its order has next to no stiffness, since its layers or chains are hardly coupled or since couplings cancel, and a lone layer or chain of such spins never quite orders. So the Monte Carlo's figure is only an estimate: the temperature at which the order spreads across the finite sample that was simulated, or across one of its layers. Whether and where the real crystal orders would depend on its anisotropy and on quantum fluctuations, which are left out.", "The magnons are from linear spin-wave theory without anisotropy. The long waves' speed in the slowest direction couldn't be settled. The higher magnons would be broadened by the electrons' spin flips. The model holds these small moments at a fixed size, so its magnons may be far off.", "The response is on a k-mesh of 432 points, with a smearing of 0.1 eV.", "Moments this small change their size as they turn, which the model leaves out, so the temperatures may be wrong by a factor of two or more.", "A metal's distant couplings converge slowly. In our test on 142 metals of up to 16 atoms, by the force theorem, a k-mesh 1.5 times as fine, with the couplings faded out by 36 Å, changed the mean-field temperature by a median 1%. It changed those stiffnesses and magnon speeds that we would give as values by a median 3%, and one in ten by over 14%, and it reversed the order's stability against small turns in 9 of the metals.", "With all its spins parallel, the crystal lies 5.1 meV per spin above this order in r²SCAN, which is far more than in the model. The long magnons' speed rests on that energy, so the model's, 15 km/s, isn't given as a value."]}, "run_times": {"this_property": ["r²SCAN single point (16 atoms, 54 k-points, spin-polarised, light settings): 92 s on 4 vCPUs (Intel Xeon).", "r²SCAN single point with exchange couplings (16 atoms, 432 k-points, spin-polarised): 9.9 min on 60 vCPUs (Intel Xeon).", "UppASD, classical Heisenberg Monte Carlo temperature scan with the model's ground state and spin waves (2 spins and 448 couplings per cell, supercells of some thousands of spins): 5.3 min on 2 vCPUs (AMD EPYC).", "Together these used 10 vCPU-hours."]}}